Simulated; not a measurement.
{"formula": "DyNiBi", "space_group": "F-43m", "property": "lattice thermal conductivity", "of": {"temperature_K": 600}, "method": {"name": "the phonons' Boltzmann equation with three-phonon, four-phonon and isotope scattering, and wave-like tunnelling between branches, on forces from r²SCAN", "program": "Our DFT code, phono3py 4.13 and FourPhonon 1.3, with our own scripts for the force constants", "known_error": "In our test of r²SCAN near 300 K on 44 crystals that are bonded in three dimensions, it lay typically 13% above single crystals' measured values and 50% above polycrystals', and one in ten was off by a factor of 2."}, "notes": ["The crystal is taken as perfectly ordered, and any mixing of its elements on one kind of site, as in a solid solution, would usually lower the conductivity, and greatly if their masses differ widely.", "The conductivity is a mean over directions, for the perfect lattice as it is at 0 K, whether or not that survives to this temperature.", "The force constants were fitted to the forces in 78 randomly displaced supercells, with Born charges found by perturbation theory in our DFT code with r²SCAN.", "The strongest bonds set the cubic forces' share, which says little of a loosely held atom.", "The carriers' medians are weighted by the heat that each mode carries, and that of the free path needn't be the product of the other two. These medians follow whichever modes still carry the heat, so more scattering can raise them.", "Branches are counted from the lowest at each wavevector.", "The phonons' mesh has 4,913 wavevectors, and a listed mode's share of the heat is that of all its equivalent wavevectors together. The modes nearest Γ also stand for the longer waves that the mesh misses, so their shares, and those of the lowest frequencies, depend on the mesh.", "Tunnelling between branches is in the conductivity, and is left out of the shares of the heat and of the medians.", "The grains' walls are taken to scatter every phonon.", "The 4f levels of Dy, which scatter phonons and hold heat in a real crystal, are left out.", "Wavevectors q are in the reciprocal axes of the conventional cell.", "The vibrations are calculated without spin–orbit coupling, which can shift them with such heavy atoms.", "Our tests of these vibrations against measurement had no crystal with a partly filled 4f shell in the core.", "The remaining notes are on the crystal's structure and ground state.", "Dy is calculated as trivalent, with its 4f electrons held in the core, so their moment and levels are left out. Its PAW file is pslibrary's, regenerated with an added f projector that was set by agreement with VASP.", "Without spin–orbit coupling, the gap in r²SCAN of a compound of Pb, Bi or Po can be far wider than the real one, as it is in PbTe and Bi₂Te₃.", "The ground state's values with spin–orbit coupling are our DFT code's without it, plus the changes that VASP finds in r²SCAN, since our DFT code can't add it with our PAW files that hold 4f electrons in the core."], "caution": "The crystal's structure or ground state is in some doubt; see the notes after the results.", "values": {"conductivity_W_per_m_K": 4.9, "isotopically_pure_conductivity_W_per_m_K": 4.9, "conductivity_in_100_nm_grains_W_per_m_K": 3.8, "frequency_below_which_heat_is_carried_in_100_nm_grains_cm-1": {"50%": 73, "90%": 120}, "percent_of_heat_by_the_lowest_three_branches_in_100_nm_grains": 79, "lattice_thermal_diffusivity_mm2_per_s": 2.6, "isochoric_heat_capacity_MJ_per_m3_K": 1.86, "heat_carriers": {"median_free_path_nm": 15, "median_speed_km_per_s": 2.0, "median_lifetime_ps": 7.2, "percent_of_heat_capacity_that_carries_half_the_heat": 4.3}, "frequency_below_which_heat_is_carried_cm-1": {"50%": 67, "90%": 117}, "percent_of_heat_by_frequency_cm-1": {"0 to 20": 10, "20 to 40": 17, "40 to 60": 17, "60 to 80": 22, "80 to 100": 16, "100 to 120": 10, "120 to 140": 7, "over 140": 2}, "percent_of_heat_by_branch": {"1": 22, "2": 26, "3": 34, "4": 10, "5": 4, "6": 3, "7 to 9": 0}, "modes_that_carry_the_most_heat": [{"branch": 3, "at": "q = (1/17, 1/17, 1/17)", "equivalent_wavevectors": 8, "frequency_cm-1": 20, "speed_km_per_s": 3.7, "lifetime_ps": 120, "percent_of_heat": 6.3}, {"branch": 3, "at": "q = (2/17, 0, 0)", "equivalent_wavevectors": 6, "frequency_cm-1": 25, "speed_km_per_s": 4.1, "lifetime_ps": 44, "percent_of_heat": 2.0}, {"branch": 3, "at": "q = (3/17, 1/17, 1/17)", "equivalent_wavevectors": 24, "frequency_cm-1": 40, "speed_km_per_s": 3.9, "lifetime_ps": 16, "percent_of_heat": 1.9}, {"branch": 2, "at": "q = (3/17, 1/17, 1/17)", "equivalent_wavevectors": 24, "frequency_cm-1": 23, "speed_km_per_s": 2.3, "lifetime_ps": 40, "percent_of_heat": 1.8}, {"branch": 1, "at": "q = (2/17, 2/17, 0)", "equivalent_wavevectors": 12, "frequency_cm-1": 18, "speed_km_per_s": 2.0, "lifetime_ps": 94, "percent_of_heat": 1.7}, {"branch": 1, "at": "q = (3/17, 1/17, 1/17)", "equivalent_wavevectors": 24, "frequency_cm-1": 22, "speed_km_per_s": 2.1, "lifetime_ps": 47, "percent_of_heat": 1.7}, {"branch": 3, "at": "q = (5/17, 3/17, 1/17)", "equivalent_wavevectors": 48, "frequency_cm-1": 68, "speed_km_per_s": 3.4, "lifetime_ps": 8.6, "percent_of_heat": 1.5}, {"branch": 3, "at": "q = (2/17, 2/17, 0)", "equivalent_wavevectors": 12, "frequency_cm-1": 33, "speed_km_per_s": 3.7, "lifetime_ps": 21, "percent_of_heat": 1.3}], "heat_capacity_weighted_anharmonic_linewidth_percent_of_frequency": 1.9, "cubic_forces_at_classical_thermal_displacements_percent_of_harmonic": 21, "four_phonon_percent_of_heat_carrying_phonons_scattering": 13, "tunnelling_percent_of_conductivity": 2}, "structure": {"cell": {"a": 6.428}, "sites": [["Dy", "4a", 0, 0, 0], ["Ni", "4c", 0.25, 0.25, 0.25], ["Bi", "4b", 0.5, 0.5, 0.5]], "relaxed_in": "r²SCAN", "starting_structure": "a calculated one from the Materials Project"}, "ground_state": {"method": "r²SCAN", "program": "our DFT code", "energy_above_hull_meV_per_atom": 0, "magnetic_order_without_4f_moments": "none"}, "notes_on_the_results": {"notes": ["The conductivity would be 17% higher without four-phonon scattering, and 2% lower in the relaxation-time approximation.", "Our own correction for the longest sound waves, which phono3py's mesh samples poorly, gives 6% of the conductivity.", "By the fitted force constants, the lowest optical mode at Γ is 134 cm⁻¹, with 49% of its kinetic energy on Bi and 48% on Dy; and the lowest mode of the waves that double the cell, at X, is 67 cm⁻¹, moving the atoms mostly along the wavevector, with 54% of its kinetic energy on Bi and 46% on Dy. A mode can be low because its atoms are heavy, so these shares needn't show which atom is held most loosely.", "A separate calculation of its harmonic spectrum, by frozen waves, found no imaginary mode at its own wavevectors.", "The remaining notes are on the crystal's structure and ground state.", "The ground state's band edges weren't searched for again with spin–orbit coupling, so its gap with that may be too wide."]}, "run_times": {"this_property": ["Drawing of randomly displaced supercells: 1 s on 4 vCPUs (Intel Xeon).", "Our DFT code, r²SCAN single point, 82 runs: from 15 s (21 atoms, 54 k-points) to 82 s (30 atoms, 80 k-points) on 16 vCPUs, summing to 45 min.", "Our DFT code, r²SCAN DFPT permittivity and Born charges with their ground state (3 atoms, 7×7×7 k-mesh, 10×10×10 non-uniform k-mesh for the field's response in a reduced basis): 85 s on 4 vCPUs (AMD EPYC).", "phono3py and FourPhonon, phonon Boltzmann transport with three-phonon scattering and randomly sampled four-phonon processes, after a fit of force constants to given forces (3 atoms, 4,913 three-phonon q-points): 83 s on 16 vCPUs (Intel Xeon).", "Together these used 12 vCPU-hours."]}}